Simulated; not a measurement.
{"formula": "Ba6Au2Zn", "space_group": "Fmmm", "property": "one free layer's structure and bands, and the energy to peel it off the crystal", "method": {"name": "r²SCAN+rVV10", "program": "dft", "known_error": "Layers with moments or a Hubbard U are all but untested against measurement, and in our tests of r²SCAN+rVV10 on others its exfoliation energies lay within the wide scatter of measurements for three crystals and 35% under the one measurement for a fourth, and of gapless layers only graphene has been compared, whose work function it put 0.3 eV too low."}, "notes": ["The layer's values leave out spin–orbit coupling.", "r²SCAN can give a metal moments that the real one lacks, so the layer's may be false, and so may the bands that it has with them.", "The layer was relaxed with about 14 Å of vacuum between its images, keeping its symmetry, and wasn't tested for distortions or unstable vibrations. Its cell is converged to about 0.3% by its stress, with any steps made between relaxations in fixed cells.", "The space group and the ground state are the bulk crystal's, as are the sizes of the errors in the later notes, though their warnings about the method hold for the layer too."], "caution": "Some of these results are doubtful; see the notes after them.", "values": {"exfoliation_energy_meV_per_Å2": 46.9, "exfoliation_energy_meV_per_atom": 256, "layer_band_gap_eV": 0.0, "layer_states_at_fermi_level_per_eV_per_atom": 0.88, "layer_work_function_eV": 2.87, "layer_magnetic_order": "ferromagnetic", "layer_net_moment_μB_per_formula_unit": 2.19, "layer_thickness_between_outermost_nuclei_Å": 3.82, "layer_strain_when_freed_percent": {"least": -1.0, "greatest": -0.9}, "layer_spacing_in_the_crystal_Å": 7.54, "shortest_contact_between_layers_Å": 4.7}, "structure": {"free_layer": {"layer_group_in_its_standard_setting": "cmmm", "cell": {"a": 5.657, "b": 8.964, "gamma": 108.39}, "columns": ["element", "x", "y", "height_Å"], "atoms": [["Ba", 0.0, 0.0, -1.909], ["Ba", 0.3308, 0.6616, -1.855], ["Ba", 0.6692, 0.3384, -1.855], ["Ba", 0.3308, 0.6616, 1.855], ["Ba", 0.6692, 0.3384, 1.855], ["Ba", 0.0, 0.0, 1.909], ["Au", 0.1611, 0.3222, 0.0], ["Au", 0.8389, 0.6778, 0.0], ["Zn", 0.5, 0.0, 0.0]], "relaxed_in": "r²SCAN+rVV10"}, "bulk_crystal": {"cell": {"a": 5.713, "b": 15.089, "c": 17.162}, "sites": [["Ba", "8h", 0, 0.3738, 0], ["Ba", "16m", 0, 0.1229, 0.1693], ["Au", "8i", 0, 0, 0.3382], ["Zn", "4a", 0, 0, 0]], "relaxed_in": "r²SCAN+rVV10", "starting_structure": "a calculated one from the Alexandria database"}}, "ground_state": {"method": "r²SCAN+rVV10", "program": "dft", "energy_above_hull_meV_per_atom": 0, "magnetic_order": "none"}, "notes_on_the_results": {"notes": ["Those differ slightly, which adds to the error of any difference between the runs, and can by itself fail a check.", "Unlike the crystal, the free layer has moments, from a start with parallel spins, which alone was tried.", "The shortest contact between the crystal's layers is Ba–Ba, which may be partly a chemical bond, unlike those in the van der Waals crystals of our tests."]}, "run_times": {"this_property": ["r²SCAN+rVV10 single point, 5 runs (9 atoms, 540 k-points): 29 to 39 s each on 16 vCPUs (AMD EPYC), summing to 2.8 min.", "r²SCAN+rVV10 single point (9 atoms, 60 k-points, cell with vacuum): 81 s on 4 vCPUs (AMD EPYC).", "r²SCAN+rVV10 single point, 3 runs (9 atoms, spin-polarised, cell with vacuum): from 79 s (100 k-points) to 1.9 min (60 k-points) on 16 vCPUs (AMD EPYC), summing to 4.8 min.", "r²SCAN+rVV10 relaxation in a fixed cell, 5 runs (9 atoms, 60 k-points, spin-polarised, cell with vacuum): from 1.9 min to 3.3 min (both of those: 3 steps) on 16 vCPUs (AMD EPYC), summing to 13 min.", "r²SCAN+rVV10 single point with band energies (9 atoms, 100 k-points, bands at 82 k-points, spin-polarised, cell with vacuum): 88 s on 16 vCPUs (AMD EPYC).", "Together these used 6.0 vCPU-hours."]}}